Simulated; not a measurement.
{"formula": "SrMnO3", "space_group": "Pm-3m", "property": "refractive index and optical absorption", "method": {"name": "r²SCAN+U by independent particles, moved to HSE06's gap, without excitons, local fields, phonons or spin–orbit coupling", "program": "dft", "known_error": "We have no test on magnets, and in our tests on 54 other crystals with direct gaps over 1.2 eV, it missed the refractive index measured below the gap by 3% on average."}, "notes": ["The onsets share the error of HSE06's gap. In our tests on 44 magnetic insulators of 3d metals, HSE06 missed the measured gap, mostly an edge of absorption, by 0.7 eV on average, and was usually too wide.", "The remaining notes are on the crystal's structure and ground state.", "In our tests on oxides, the gap in r²SCAN with a U missed measured ones by 0.5 eV on average, and was about as often too wide as too narrow.", "r²SCAN+U can choose the wrong magnetic order, or give one to a crystal that really has none."], "caution": "Some of these results are doubtful; see the notes after them.", "values": {"refractive_index_at_long_wavelengths": 2.63, "electronic_permittivity": 6.93, "refractive_index_at_589_nm": 3.13, "abbe_number": null, "onset_of_direct_absorption_at_1_per_μm_eV": 2.36, "onset_above_band_gap_eV": 0.45, "onset_of_direct_absorption_at_10_per_μm_eV": 2.4, "direct_absorption_at_589_nm_per_μm": 0.049, "efficiency_of_an_ideal_solar_cell_0.5_μm_thick_by_direct_absorption_percent": 12.8}, "measured": ["Measured: electronic permittivity 7.6 (cubic perovskite, ceramic, 300 K, infrared reflectivity above the phonon frequencies)."], "structure": {"cell": {"a": 3.798}, "sites": [["Sr", "1a", 0, 0, 0], ["Mn", "1b", 0.5, 0.5, 0.5], ["O", "3c", 0, 0.5, 0.5]], "relaxed_in": "r²SCAN+U (U = 1.7 eV on Mn)", "starting_structure": "a calculated one from the Materials Project"}, "ground_state": {"method": "r²SCAN+U", "program": "dft", "energy_above_hull_meV_per_atom": 40, "magnetic_order": "antiferromagnetic"}, "notes_on_the_results": {"notes": ["Every transition is moved up by 1.08 eV, which makes the least direct gap 1.91 eV, as in HSE06. That is also its band gap.", "The transition across r²SCAN+U's least direct gap is forbidden or nearly so: its Kane energy 2|p|²/m is under 0.01 eV. The first transition at that point whose mean Kane energy is 1 eV or more lies 0.50 eV higher.", "Direct absorption that is under 1 per μm, but can still matter in a thick piece, begins at the least direct gap of 1.91 eV.", "Up to 9 eV, the mean ε₂, smoothed, has peaks of 8.6 at 3.1 eV and 11 at 5.2 eV.", "Light of 589 nm lies above the direct gap, so the index there is the real part of a complex one, which we haven't tested and which can change fast with the wavelength. The index rises by 0.3947 from 656 to 486 nm, for an Abbe number of 5.4, which doesn't count, since the crystal absorbs at or near those wavelengths.", "Sunlight (AM1.5G) offers 16.8 mA/cm² above the band gap of 1.91 eV, of which a film 500 nm thick on a mirror, with no reflection at its front, absorbs 8.7. With only the radiative loss of a perfect absorber with that gap, a film's efficiency would be 12.8%. That is as uncertain as the absorption near the edge.", "The shift exceeds the gap that it corrects, so the strength of the absorption near the edge is uncertain. Where that absorption is strong, the index is uncertain too, even at long wavelengths. In a magnet one shift for all transitions is crude, and those within an ion's own shell, which colour many such crystals, are missing.", "The remaining notes are on the crystal's structure and ground state.", "The crystal lies 40 meV per atom above another structure of this formula, one from the Materials Project in space group C222_1."]}, "run_times": {"this_property": ["HSE06 single point (10 atoms, 4×4×4 k-mesh, spin-polarised): 10 s on 16 vCPUs (AMD EPYC).", "r²SCAN+U single point with independent-particle optics, 2 runs (10 atoms, 7×7×7 k-mesh, spin-polarised): 13 s (1 k-point for the optics, 33 empty bands) and 2.1 min (47 empty bands) on 4 vCPUs (AMD EPYC).", "Together these used 12 vCPU-minutes."]}}